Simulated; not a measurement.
{"series": "Be on Zn's site in different crystals", "what_changes": "the host, in order of its band gap", "about": "These values are gathered from the members' own records, and the series may have further members that aren't given here. A pair of members is compared in the methods that have both. The methods disagree on it if two put it in opposite orders, each by more than any stated margin, and it's otherwise too close to tell if one is within that margin. Signs are counted likewise. A percentage is null where the mean size is within the margin. Agreement between methods doesn't show that they're right.", "quantities": [{"quantity": "the donor level, at which it stops being positive, in eV below the conduction-band bottom", "methods_and_checks": ["Each member is one guest atom in a supercell at one k-point, corrected for the cell's size, and usually by a larger cell in r²SCAN, which in narrow gaps has four. With VASP its structures were searched for in PBEsol and relaxed in r²SCAN, with rVV10 where that is named. The hybrids HSE06 and DD-RSH-CAM, in our DFT code, start mainly from those and from each other's, and r²SCAN's levels are set against HSE06's band edges, so the three aren't independent. Spin–orbit coupling is left out. Where an element has several sites, members may be on different ones. A value that isn't settled is left out, and the members' own records have further doubts. On 104 measured levels r²SCAN was 14% of the gap off on average, which passed our mark. It missed on 3d metals on a site and in Ge. On 105 measured levels HSE06 was 13% of the gap off on average, which passed our mark. It missed on 3d metals on a site, on interstitials and in Ge. On 98 measured levels DD-RSH-CAM was 16% of the gap off on average, which passed our mark. It missed on 3d metals on a site, on interstitials, in Ge, on single acceptors, on interstitial hydrogen and on 3d metals. The tests of the method as it's run here weren't blind: the calculation, and our rules for which values count, were refined after results on those cases had been seen, though nothing was fitted to them. In earlier blind tests against measurement, all three passed our mark on hydrogen and missed it on single donors, and r²SCAN passed it on 3d metals and missed it on single acceptors. A level in the gap is never negative, so the tally of signs says nothing here."], "members": [{"member": "ZnO (P6_3mc)", "note": "It is (+2/0) in DD-RSH-CAM. None was found in r²SCAN and HSE06.", "DD-RSH-CAM": 3.4}, {"member": "ZnTe (F-43m)", "note": "None was found in each method."}, {"member": "ZnSe (F-43m)", "note": "None was found in each method."}, {"member": "MgZn7Se8 (F-43m)", "note": "None was found in each method."}, {"member": "Zn2SnO4 (P4_122)", "note": "It rests on a trapped carrier's orbital in r²SCAN.", "r²SCAN": 2.62, "HSE06": 2.87, "DD-RSH-CAM": 2.99}, {"member": "MgZn3Se4 (P-43m)", "note": "None was found in each method."}, {"member": "Zn4SeS3 (P-43m)", "note": "None was found in each method."}, {"member": "MgZnSe2 (P-4m2)", "note": "It is (+2/0) in DD-RSH-CAM. None was found in r²SCAN+rVV10 and HSE06.", "DD-RSH-CAM": 3.52}, {"member": "MgZnO2 (Pmc2_1)", "note": "It rests on a trapped carrier's orbital in r²SCAN. It isn't settled in HSE06.", "r²SCAN": 3.41, "DD-RSH-CAM": 3.91}, {"member": "ZnS (F-43m)", "note": "None was found in each method."}], "agreement": {"margin": 0.05, "all methods": {"on_each_member's_sign": {"agree": 2, "disagree": 0}, "on_each_pair's_order": {"agree": 1, "disagree": 0}}, "r²SCAN against DD-RSH-CAM": {"on_each_member's_sign": {"agree": 2, "disagree": 0}, "on_each_pair's_order": {"agree": 1, "disagree": 0}, "mean_difference": -0.435, "mean_absolute_difference_as_percent_of_the_mean_size": 12.6, "mean_absolute_difference_in_changes_between_members_as_percent_of_their_mean_size": 14.1}}}, {"quantity": "formation energy from the elements at 0 K, with the Fermi level in mid-gap, in eV", "methods_and_checks": ["The guest comes from its element at 0 K, and any atom that it replaces returns to its own, so no compound limits their chemical potentials. The Fermi level is in the middle of HSE06's gap, and each method has its own lowest charge there. The elements have r²SCAN's structures and magnetic orders in each method, but for weak moments and moves worth under 0.05 eV, and any change that r²SCAN found in a larger supercell is added in each. Unless it's noted otherwise, the r²SCAN and rev-vdW-DF2 values are VASP's, shifted by our DFT code's difference from it on single points in r²SCAN. The HSE06 value comes from the same code and supercells as its levels, with no dispersion forces. The rev-vdW-DF2 value comes from single points in VASP on r²SCAN's structures and spins, at each charge within 0.5 eV of the lowest in r²SCAN. HSE06's and rev-vdW-DF2's formation energies haven't been checked against measurements."], "members": [{"member": "ZnO (P6_3mc)", "r²SCAN": -2.1, "HSE06": -2.09, "rev-vdW-DF2": -2.44}, {"member": "ZnInGaO4 (R3m)", "r²SCAN": -1.75, "HSE06": -1.66, "rev-vdW-DF2": -2.09}, {"member": "ZnTe (F-43m)", "r²SCAN+rVV10": 0.26, "HSE06": 0.28, "rev-vdW-DF2": 0.14}, {"member": "ZnSe (F-43m)", "r²SCAN": 0.0, "HSE06": 0.01, "rev-vdW-DF2": -0.19}, {"member": "MgZn7Se8 (F-43m)", "r²SCAN": 0.05, "HSE06": 0.06, "rev-vdW-DF2": -0.13}, {"member": "Zn2SnO4 (P4_122)", "r²SCAN": -1.6, "HSE06": -1.6, "rev-vdW-DF2": -1.79}, {"member": "MgZn3Se4 (P-43m)", "r²SCAN": 0.05, "HSE06": 0.07, "rev-vdW-DF2": -0.14}, {"member": "Zn4SeS3 (P-43m)", "r²SCAN": -0.2, "HSE06": -0.23, "rev-vdW-DF2": -0.42}, {"member": "MgZnSe2 (P-4m2)", "r²SCAN+rVV10": 0.03, "HSE06": 0.08, "rev-vdW-DF2": -0.14}, {"member": "MgZnO2 (Pmc2_1)", "r²SCAN": -1.97, "rev-vdW-DF2": -2.28}, {"member": "ZnS (F-43m)", "r²SCAN": -0.26, "HSE06": -0.28, "rev-vdW-DF2": -0.48}], "agreement": {"margin": 0.1, "all methods": {"on_each_member's_sign": {"agree": 7, "disagree": 0, "too_close_to_tell": 4}, "on_each_pair's_order": {"agree": 45, "disagree": 0, "too_close_to_tell": 8}}, "HSE06 against rev-vdW-DF2": {"on_each_member's_sign": {"agree": 6, "disagree": 0, "too_close_to_tell": 4}, "on_each_pair's_order": {"agree": 37, "disagree": 0, "too_close_to_tell": 8}, "mean_difference": 0.232, "mean_absolute_difference_as_percent_of_the_mean_size": 29.1, "mean_absolute_difference_in_changes_between_members_as_percent_of_their_mean_size": 8.5}, "r²SCAN against rev-vdW-DF2": {"on_each_member's_sign": {"agree": 6, "disagree": 0, "too_close_to_tell": 3}, "on_each_pair's_order": {"agree": 32, "disagree": 0, "too_close_to_tell": 4}, "mean_difference": 0.242, "mean_absolute_difference_as_percent_of_the_mean_size": 21.9, "mean_absolute_difference_in_changes_between_members_as_percent_of_their_mean_size": 6.5}, "r²SCAN+rVV10 against rev-vdW-DF2": {"on_each_member's_sign": {"agree": 1, "disagree": 0, "too_close_to_tell": 1}, "on_each_pair's_order": {"agree": 1, "disagree": 0}, "mean_difference": 0.145, "mean_absolute_difference_as_percent_of_the_mean_size": 103.6, "mean_absolute_difference_in_changes_between_members_as_percent_of_their_mean_size": 17.9}}}]}